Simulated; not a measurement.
{"series": "Core levels after a step on several surfaces: first SiH₃(NiPr₂) dissociates at its bond to NiPr₂; and in this step the fragment gives H to the face", "what_changes": "the surface", "about": "These values are gathered from the members' own records, and the series may have further members that aren't given here. A pair of members is compared in the methods that have both. The methods disagree on it if two put it in opposite orders, each by more than any stated margin, and it's otherwise too close to tell if one is within that margin. Signs are counted likewise. A percentage is null where the mean size is within the margin. Agreement between methods doesn't show that they're right.", "quantities": [{"quantity": "shift from the substrate's own line, of a surface atom that the species has changed, in eV", "methods_and_checks": ["Plane-wave PAW DFT in VASP 6.6.1, as the difference of total energies with and without a core hole, corrected on a surface for the hole's periodic images. Each functional takes the same structure, which r²SCAN+rVV10 in our DFT code relaxed, mostly from a learned potential's proposal. Each element's binding energies are tied to one measured line, so the functionals' agreement on their size shows little, and it's their changes between members that test them. The runs have a frozen core, and on our test molecules r²SCAN's 2p shifts of Al, Si, P and S were on average 6 to 7% larger than all-electron PySCF's, by up to 0.6 eV, and some metals' were off by as large a share or more. A small shift whose initial- and final-state parts nearly cancel can be off by a larger one. A member with unlike atoms of an element gives the sort that its note names. Unless the quantity names an element, that atom can be of another element from one member to the next, as the one that binds comes first. Outside metals each face has its own zero, its vacuum level, so a change of binding energy between faces includes that of their potentials, and spectra wouldn't show it as it stands. Members can differ in their site and coverage, and their own records have the known errors."], "members": [{"member": "bare TiN(100)", "note": "2p3/2 of surface Ti bonded to 5 N, and to N of the species; its sort is unchecked against measurements", "r²SCAN": 0.59, "RPBE": 0.49, "PBEsol": 0.45}, {"member": "bare anatase TiO₂(101)", "note": "2p3/2 of surface Ti bonded to 5 O, and to N of the species; its sort is unchecked against measurements", "r²SCAN": -0.67, "HSE06": -0.89, "PBEsol": -0.58}, {"member": "bare wurtzite ZnO(10-10)", "note": "2p3/2 of surface Zn bonded to 3 O, and to N of the species; the mean of 1 at -0.12 and 1 at 0.81 in r²SCAN; its sort is unchecked against measurements", "r²SCAN": 0.35, "HSE06": 0.34, "PBEsol": 0.33}, {"member": "bare α-Al₂O₃(0001)", "note": "1s of surface O bonded to 3 Al, and to Si of the species; its sort is unchecked against measurements", "r²SCAN": 0.89, "HSE06": 0.91, "PBEsol": 0.85}], "agreement": {"margin": 0.1, "all methods": {"on_each_member's_sign": {"agree": 4, "disagree": 0}, "on_each_pair's_order": {"agree": 6, "disagree": 0}}, "PBEsol against r²SCAN": {"on_each_member's_sign": {"agree": 4, "disagree": 0}, "on_each_pair's_order": {"agree": 6, "disagree": 0}, "mean_difference": -0.0275, "mean_absolute_difference_as_percent_of_the_mean_size": 11.6, "mean_absolute_difference_in_changes_between_members_as_percent_of_their_mean_size": 14.4}, "HSE06 against r²SCAN": {"on_each_member's_sign": {"agree": 3, "disagree": 0}, "on_each_pair's_order": {"agree": 3, "disagree": 0}, "mean_difference": -0.07, "mean_absolute_difference_as_percent_of_the_mean_size": 13.1, "mean_absolute_difference_in_changes_between_members_as_percent_of_their_mean_size": 15.4}}}, {"quantity": "Si 2p3/2 binding energy from the clean face's vacuum level, in eV", "methods_and_checks": ["Plane-wave PAW DFT in VASP 6.6.1, as the difference of total energies with and without a core hole, corrected on a surface for the hole's periodic images. Each functional takes the same structure, which r²SCAN+rVV10 in our DFT code relaxed, mostly from a learned potential's proposal. Each element's binding energies are tied to one measured line, so the functionals' agreement on their size shows little, and it's their changes between members that test them. The runs have a frozen core, and on our test molecules r²SCAN's 2p shifts of Al, Si, P and S were on average 6 to 7% larger than all-electron PySCF's, by up to 0.6 eV, and some metals' were off by as large a share or more. A small shift whose initial- and final-state parts nearly cancel can be off by a larger one. A member with unlike atoms of an element gives the sort that its note names. Unless the quantity names an element, that atom can be of another element from one member to the next, as the one that binds comes first. Outside metals each face has its own zero, its vacuum level, so a change of binding energy between faces includes that of their potentials, and spectra wouldn't show it as it stands. Members can differ in their site and coverage, and their own records have the known errors."], "members": [{"member": "bare anatase TiO₂(101)", "note": "2p3/2 of Si in SiH2, bonded to 2 H, and to 2 O of the surface; its sort is unchecked against measurements", "r²SCAN": 107.0, "HSE06": 107.11, "PBEsol": 106.83}, {"member": "bare wurtzite ZnO(10-10)", "note": "2p3/2 of Si in SiH2, bonded to 2 H, and to 2 O of the surface; its sort is unchecked against measurements", "r²SCAN": 106.52, "HSE06": 106.59, "PBEsol": 106.38}, {"member": "bare α-Al₂O₃(0001)", "note": "2p3/2 of Si in C6H16NSi, bonded to 2 H and N, and to 2 O of the surface; its sort is unchecked against measurements", "r²SCAN": 106.2, "HSE06": 106.29, "PBEsol": 106.09}], "agreement": {"margin": 0.1, "all methods": {"on_each_member's_sign": {"agree": 3, "disagree": 0}, "on_each_pair's_order": {"agree": 3, "disagree": 0}}, "HSE06 against r²SCAN": {"on_each_member's_sign": {"agree": 3, "disagree": 0}, "on_each_pair's_order": {"agree": 3, "disagree": 0}, "mean_difference": 0.09, "mean_absolute_difference_as_percent_of_the_mean_size": 0.1, "mean_absolute_difference_in_changes_between_members_as_percent_of_their_mean_size": 5.0}, "PBEsol against r²SCAN": {"on_each_member's_sign": {"agree": 3, "disagree": 0}, "on_each_pair's_order": {"agree": 3, "disagree": 0}, "mean_difference": -0.14, "mean_absolute_difference_as_percent_of_the_mean_size": 0.1, "mean_absolute_difference_in_changes_between_members_as_percent_of_their_mean_size": 7.5}}}, {"quantity": "N 1s binding energy from the clean face's vacuum level, in eV", "methods_and_checks": ["Plane-wave PAW DFT in VASP 6.6.1, as the difference of total energies with and without a core hole, corrected on a surface for the hole's periodic images. Each functional takes the same structure, which r²SCAN+rVV10 in our DFT code relaxed, mostly from a learned potential's proposal. Each element's binding energies are tied to one measured line, so the functionals' agreement on their size shows little, and it's their changes between members that test them. The runs have a frozen core, and on our test molecules r²SCAN's 2p shifts of Al, Si, P and S were on average 6 to 7% larger than all-electron PySCF's, by up to 0.6 eV, and some metals' were off by as large a share or more. A small shift whose initial- and final-state parts nearly cancel can be off by a larger one. A member with unlike atoms of an element gives the sort that its note names. Unless the quantity names an element, that atom can be of another element from one member to the next, as the one that binds comes first. Outside metals each face has its own zero, its vacuum level, so a change of binding energy between faces includes that of their potentials, and spectra wouldn't show it as it stands. Members can differ in their site and coverage, and their own records have the known errors."], "members": [{"member": "bare anatase TiO₂(101)", "note": "1s of N in C6H14N, bonded to 2 C, and to Ti of the surface; its sort is unchecked against measurements", "r²SCAN": 402.64, "HSE06": 402.75, "PBEsol": 402.84}, {"member": "bare wurtzite ZnO(10-10)", "note": "1s of N in C6H14N, bonded to 2 C, and to 2 Zn of the surface; its sort is unchecked against measurements", "r²SCAN": 402.57, "HSE06": 402.58, "PBEsol": 402.84}, {"member": "bare α-Al₂O₃(0001)", "note": "1s of N in C6H16NSi, bonded to 2 C and Si, and to Al of the surface; its sort is unchecked against measurements", "r²SCAN": 403.01, "HSE06": 403.09, "PBEsol": 403.2}], "agreement": {"margin": 0.1, "all methods": {"on_each_member's_sign": {"agree": 3, "disagree": 0}, "on_each_pair's_order": {"agree": 2, "disagree": 0, "too_close_to_tell": 1}}, "HSE06 against r²SCAN": {"on_each_member's_sign": {"agree": 3, "disagree": 0}, "on_each_pair's_order": {"agree": 2, "disagree": 0, "too_close_to_tell": 1}, "mean_difference": 0.0667, "mean_absolute_difference_as_percent_of_the_mean_size": 0.0, "mean_absolute_difference_in_changes_between_members_as_percent_of_their_mean_size": 22.7}, "PBEsol against r²SCAN": {"on_each_member's_sign": {"agree": 3, "disagree": 0}, "on_each_pair's_order": {"agree": 2, "disagree": 0, "too_close_to_tell": 1}, "mean_difference": 0.22, "mean_absolute_difference_as_percent_of_the_mean_size": 0.1, "mean_absolute_difference_in_changes_between_members_as_percent_of_their_mean_size": 18.2}}}, {"quantity": "C 1s binding energy from the clean face's vacuum level, in eV", "methods_and_checks": ["Plane-wave PAW DFT in VASP 6.6.1, as the difference of total energies with and without a core hole, corrected on a surface for the hole's periodic images. Each functional takes the same structure, which r²SCAN+rVV10 in our DFT code relaxed, mostly from a learned potential's proposal. Each element's binding energies are tied to one measured line, so the functionals' agreement on their size shows little, and it's their changes between members that test them. The runs have a frozen core, and on our test molecules r²SCAN's 2p shifts of Al, Si, P and S were on average 6 to 7% larger than all-electron PySCF's, by up to 0.6 eV, and some metals' were off by as large a share or more. A small shift whose initial- and final-state parts nearly cancel can be off by a larger one. A member with unlike atoms of an element gives the sort that its note names. Unless the quantity names an element, that atom can be of another element from one member to the next, as the one that binds comes first. Outside metals each face has its own zero, its vacuum level, so a change of binding energy between faces includes that of their potentials, and spectra wouldn't show it as it stands. Members can differ in their site and coverage, and their own records have the known errors."], "members": [{"member": "bare anatase TiO₂(101)", "note": "1s of C in C6H14N, bonded to H, N and 2 C; the mean of 1 at 290.36 and 1 at 290.77 in r²SCAN; its sort is unchecked against measurements", "r²SCAN": 290.57, "HSE06": 290.64, "PBEsol": 290.63}, {"member": "bare wurtzite ZnO(10-10)", "note": "1s of C in C6H14N, bonded to H, N and 2 C; its sort is unchecked against measurements", "r²SCAN": 290.04, "HSE06": 290.07, "PBEsol": 290.13}, {"member": "bare α-Al₂O₃(0001)", "note": "1s of C in C6H16NSi, bonded to H, N and 2 C; its sort is unchecked against measurements", "r²SCAN": 290.22, "HSE06": 290.27, "PBEsol": 290.31}], "agreement": {"margin": 0.1, "all methods": {"on_each_member's_sign": {"agree": 3, "disagree": 0}, "on_each_pair's_order": {"agree": 3, "disagree": 0}}, "HSE06 against r²SCAN": {"on_each_member's_sign": {"agree": 3, "disagree": 0}, "on_each_pair's_order": {"agree": 3, "disagree": 0}, "mean_difference": 0.05, "mean_absolute_difference_as_percent_of_the_mean_size": 0.0, "mean_absolute_difference_in_changes_between_members_as_percent_of_their_mean_size": 7.5}, "PBEsol against r²SCAN": {"on_each_member's_sign": {"agree": 3, "disagree": 0}, "on_each_pair's_order": {"agree": 3, "disagree": 0}, "mean_difference": 0.08, "mean_absolute_difference_as_percent_of_the_mean_size": 0.0, "mean_absolute_difference_in_changes_between_members_as_percent_of_their_mean_size": 5.7}}}]}